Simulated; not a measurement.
{"formula": "PdSbTe", "space_group": "P3m1", "property": "relaxed structure and formation energy", "method": {"name": "r²SCAN", "program": "dft", "known_error": "On compounds other than oxides and halides in our tests, it missed measured formation enthalpies by 0.06 eV per atom and volumes by 1.6% on average. Its competing phases and elements may have used any of our builds. Put on one zero, their energies agreed within 0.13 meV per atom in nine of ten, but about one magnetic run in fifty ended in another state."}, "notes": ["A learned potential took the relaxation's first steps, and DFT finished it. No distortion of lower symmetry was looked for, except any that an order of spins or orbitals brings, so the crystal may be unstable against one.", "The values with spin–orbit coupling rest on a further run, with no atom moved. All the others leave it out.", "The hull is built from a list of measured and predicted phases of these elements, in the same method. Most of those were relaxed by a learned potential and then loosely by DFT, which in a few left the potential's cell as it was.", "In our tests the cohesive energies of 22 transition metals missed by 0.4 eV per atom on average, and a compound carries its elements' errors in proportion.", "The states at the Fermi level are averaged over about 0.1 eV.", "The formation energy is relative to fcc Pd (ferromagnetic in r²SCAN, unlike the real metal; the moments lower that metal by about 10 meV per Pd atom), rhombohedral Sb and trigonal Te."], "structure": {"cell": {"a": 4.089, "c": 5.108}, "sites": [["Pd", "1a", 0, 0, 0], ["Sb", "1b", "1/3", "2/3", 0.2506], ["Te", "1c", "2/3", "1/3", 0.7361]], "relaxed_in": "r²SCAN", "before_relaxation": {"source": "a calculated one from the Alexandria database", "space_group": "P3m1", "cell": {"a": 4.107, "c": 5.084}, "sites": [["Pd", "1a", 0, 0, 0], ["Sb", "1b", "1/3", "2/3", 0.2572], ["Te", "1c", "2/3", "1/3", 0.7312]]}}, "values": {"formation_energy_eV_per_atom": -0.299, "energy_above_hull_meV_per_atom": 74, "cohesive_energy_eV_per_atom": 3.27, "band_gap_eV": 0.0, "states_at_fermi_level_per_eV_per_atom": 0.44, "unenhanced_sommerfeld_coefficient_mJ_per_K2_per_mol_of_atoms": 1.03, "density_g_per_cm3": 7.99, "volume_Å3_per_atom": 24.65, "magnetic_order": "none", "formation_energy_with_spin_orbit_eV_per_atom": -0.297, "band_gap_with_spin_orbit_eV": 0.0, "states_at_fermi_level_with_spin_orbit_per_eV_per_atom": 0.44, "dimensions_of_bonding": 3, "is_polar": true, "nearest_neighbours_Å": {"Pd–Sb": 2.69, "Pd–Te": 2.72}, "neighbours": {"Pd": "3 Sb at 2.69 Å and 3 Te at 2.72 Å", "Sb": "3 Pd at 2.69 Å and 3 Te at 3.42 Å [3 more Te at 3.53 Å]", "Te": "3 Pd at 2.72 Å and 3 Sb at 3.42 Å [TePd₃ trigonal pyramid]"}, "lowest_mixture_of_other_formulas": [{"formula": "Pd2SbTe2", "space_group": "P6_3/mmc", "share_of_atoms": 0.641, "formation_energy_eV_per_atom": -0.38, "structure_is_by_analogy": true}, {"formula": "PdSb2", "space_group": "Pa-3", "share_of_atoms": 0.231, "formation_energy_eV_per_atom": -0.344, "structure_is_from": "the Materials Project"}, {"formula": "Sb2Te3", "space_group": "R-3m", "share_of_atoms": 0.128, "formation_energy_eV_per_atom": -0.126, "structure_is_from": "the Materials Project"}], "energy_above_that_mixture_meV_per_atom": 40}, "measured": ["Measured on PdSbTe (cobaltite type): band gap 0 eV (a metal, no gap).", "Measured on SbTePd (P213): volume 23.27 Å³/atom (diffraction)."], "notes_on_the_results": {"notes": ["Through its 3 Te, Pd shares edges with 3 Sb, and corners with 6 Pd (Pd–Te–Pd 98°) and 3 Sb. Through its 3 Te, Sb shares edges with 3 Pd, and corners with 3 Pd and 6 Sb (Sb–Te–Sb 73°).", "The strongest bonds, judged by their lengths, form layers, but the longer bonds between those, of which the shortest is Sb–Te at 3.42 Å, add up to enough for the network to count as three-dimensional. They wouldn't if all were about 0.1 Å longer, so calling it three-dimensional says little about how firmly the layers hold.", "The crystal lies 74 meV per atom above another structure of this formula, a measured one (COD 9012265) in space group P2_13. That structure has a formation energy of −0.373 eV per atom and 24.0 Å³ per atom, and is listed with 12 atoms in its primitive cell. On its own mesh of k-points, that structure's gap is zero in r²SCAN.", "No lower state came from starting with parallel spins."]}, "run_times": {"relaxation_and_ground_state": ["The learned potential PET-MAD, first guess at the structure, which DFT may not use (3 atoms): 12 s on 4 vCPUs (AMD EPYC).", "r²SCAN single point, 4 runs (3 atoms): from 7 s (525 k-points, light settings) to 16 s (525 k-points, spin-polarised, light settings) on 4 vCPUs (Intel Xeon), summing to 43 s.", "r²SCAN relaxation (3 atoms, 486 k-points, 8 steps): 16 s on 4 vCPUs (Intel Xeon).", "r²SCAN relaxation (3 atoms, 3,328 k-points, 6 steps): 16 s on 16 vCPUs (Intel Xeon).", "r²SCAN single point with band energies (3 atoms, 800 k-points, bands at 359 k-points): 30 s on 4 vCPUs (Intel Xeon).", "r²SCAN single point with density of states (3 atoms, 2,112 k-points): 36 s on 4 vCPUs (Intel Xeon).", "r²SCAN+SOC single point with density of states (3 atoms, 2,112 k-points): 27 s on 16 vCPUs (Intel Xeon).", "Together these used 21 vCPU-minutes."]}}